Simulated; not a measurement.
{"formula": "Ca5SnTe6", "space_group": "C2/m", "property": "refractive index and optical absorption", "method": {"name": "r²SCAN+rVV10 by independent particles, moved to HSE06's gap, without excitons, local fields, phonons or spin–orbit coupling", "program": "dft", "known_error": "In our tests on 54 crystals with direct gaps over 1.2 eV, it missed the refractive index measured below the gap by 3% on average, while Abbe numbers were about a quarter too high, and absorption near the edge was often only half the measured."}, "notes": ["If p, d or f levels of Te form a band edge, spin–orbit coupling mixes them, which can brighten a weak or forbidden transition, though not one that parity forbids.", "The onsets share the error of HSE06's gap. In our tests on 150 semiconductors to which it gave 1 to 4 eV, HSE06 missed the measured gap by 0.3 eV on average, and was up to about 1 eV too narrow in ionic ones.", "Coordinates of k are in the reciprocal axes of the conventional cell.", "The remaining notes are on the crystal's structure and ground state.", "The gap in r²SCAN+rVV10 is typically 20 to 30% too narrow, by our tests."], "caution": "Some of these results are doubtful; see the notes after them.", "values": {"refractive_index_at_long_wavelengths": 2.69, "electronic_permittivity": 7.22, "refractive_index_at_589_nm": 2.97, "birefringence_at_long_wavelengths": 0.003, "birefringence_at_589_nm": 0.007, "abbe_number": null, "onset_of_direct_absorption_at_1_per_μm_eV": 2.85, "onset_above_band_gap_eV": 0.58, "onset_of_direct_absorption_at_10_per_μm_eV": 3.24, "direct_absorption_at_589_nm_per_μm": 0, "efficiency_of_an_ideal_solar_cell_0.5_μm_thick_by_direct_absorption_percent": 5.3}, "structure": {"cell": {"a": 7.788, "b": 13.488, "c": 7.787, "beta": 109.47}, "sites": [["Ca", "2a", 0, 0, 0], ["Ca", "4g", 0, 0.3348, 0], ["Ca", "4h", 0, 0.1671, 0.5], ["Sn", "2d", 0, 0.5, 0.5], ["Te", "4i", 0.2492, 0, 0.7496], ["Te", "8j", 0.2495, 0.1669, 0.2494]], "relaxed_in": "r²SCAN+rVV10", "starting_structure": "a calculated one from the Alexandria database"}, "ground_state": {"method": "r²SCAN+rVV10", "program": "dft", "energy_above_hull_meV_per_atom": 19, "magnetic_order": "none"}, "notes_on_the_results": {"notes": ["Every transition is moved up by 0.39 eV, which makes the least direct gap 2.67 eV, as in HSE06. The band gap in HSE06 is 2.27 eV, and without phonons nothing is absorbed between the two.", "The transition across r²SCAN+rVV10's least direct gap, at the zone-boundary point k = (0, 1, 0), is forbidden or nearly so: its Kane energy 2|p|²/m is under 0.01 eV. The first transition at that point whose mean Kane energy is 1 eV or more lies 0.90 eV higher.", "The polarisations' onsets lie close together: their spread, from where one reaches 1 per μm to where all do, is 0.06 eV.", "Up to 10 eV, the mean ε₂, smoothed by 0.1 eV, has a peak of 17 at 4.4 eV.", "The mean index rises by 0.2819 from 656 to 486 nm, for an Abbe number of 7.0, which doesn't count, since the crystal absorbs at or near those wavelengths.", "Sunlight (AM1.5G) offers 9.4 mA/cm² above the band gap of 2.27 eV, of which a film 500 nm thick on a mirror, with no reflection at its front, absorbs 3.0 by direct transitions. With only the radiative loss of a perfect absorber with that gap, a film's efficiency would be 5.3%. With so indirect a gap a real film also absorbs with a phonon's help, as silicon does, and could be far more efficient.", "Spin–orbit coupling, which is left out, narrows the least direct gap by 0.06 eV, and may move the onsets by as much."]}, "run_times": {"this_property": ["HSE06 single point with band energies (12 atoms, 3×3×3 k-mesh, bands at 8 k-points): 23 s on 16 vCPUs (AMD EPYC).", "r²SCAN+rVV10 single point with independent-particle optics, 2 runs (12 atoms, 60 k-points): 48 s (1 k-point for the optics, 49 empty bands) and 19 min (92 empty bands, k·p interpolation between the k-points) on 4 vCPUs (AMD EPYC).", "Together these used 84 vCPU-minutes."]}}